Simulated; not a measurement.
{"formula": "TaNbV2Ni2", "space_group": "Amm2", "property": "plasma frequency and Fermi velocity", "method": {"name": "r²SCAN", "program": "The DFT code and BoltzTraP2 26.3.1", "known_error": "In our tests on 28 metals, its plasma frequencies missed the measured ones by 13% in the median and were mostly too high, most of all in the magnets Fe and FeSn, at 1.7 and 2.6 times the measured."}, "notes": ["BoltzTraP2 interpolated the bands from 1412 irreducible k-points. The sums over the Fermi surface are at 300 K, without spin–orbit coupling. The plasma frequency is Drude's, unscreened. All electrons are taken to have one mean free path λ, which isn't calculated. Correlations that make electrons heavier are left out."], "structure": {"cell": {"a": 8.044, "b": 4.88, "c": 8.426}, "sites": [["Ta", "4c", 0.3163, 0, 0], ["Nb", "4c", 0.1955, 0, 0.3344], ["V", "2a", 0, 0, 0.8467], ["V", "2b", 0.5, 0, 0.5192], ["V", "4d", 0, 0.2462, 0.0881], ["Ni", "4c", 0.2556, 0, 0.675], ["Ni", "4e", 0.5, 0.2456, 0.2705]], "relaxed_in": "r²SCAN", "starting_structure": "a calculated one, made by putting other elements into a structure from the Materials Project or the Crystallography Open Database and relaxing it with the learned potential PET-OMat"}, "values": {"plasma_frequency_eV": 2.08, "rms_fermi_velocity_1e5_m_per_s": 1.72, "resistivity_times_mean_free_path_1e-16_ohm_m2": 20.7, "lowest_plasma_frequency_eV": 1.89, "highest_plasma_frequency_eV": 2.42, "resistivity_times_mean_free_path_along_best_axis_1e-16_ohm_m2": 16.0, "resistivity_times_mean_free_path_along_worst_axis_1e-16_ohm_m2": 24.3}, "ground_state": {"method": "r²SCAN", "program": "dft", "energy_above_hull_meV_per_atom": 16, "magnetic_order": "none"}, "notes_on_the_results": {"notes": ["The plasma frequency is 2.42 eV along b, 1.90 along c and 1.89 along a, with a root mean square of 2.08. On their own k-mesh, these sums have 0.78 states per eV and atom at the Fermi level.", "The resistivity times λ is 16.0 × 10⁻¹⁶ Ω m² along b, 24.1 along c and 24.3 along a, with a harmonic mean of 20.7."]}, "run_times": {"this_property": ["r²SCAN single point with band energies, 8 runs (12 atoms, 288 k-points): from 16 s (bands at 93 k-points) to 43 s (bands at 706 k-points) on 16 vCPUs (AMD EPYC), summing to 4.3 min.", "BoltzTraP2, band interpolation and Boltzmann transport, 4 runs (12 atoms, 10 bands): from 5 s (93 irreducible k-points) to 12 s (1,412 irreducible k-points) on 4 vCPUs (AMD EPYC), summing to 31 s.", "Together these used 71 vCPU-minutes."]}}